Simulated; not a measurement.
{"formula": "Sr2Cu4Ga3Sn", "space_group": "P-4m2", "property": "Bader charges", "method": {"name": "r²SCAN, with Bader's analysis of the density", "program": "our DFT code", "known_error": "In our tests on over 100 crystals, our DFT code's and VASP's mean charges of an element differed by 0.01 e in the median, and by about 0.3 e at most, in perchlorates, where our DFT code's match a calculation with all the electrons."}, "notes": ["Sites are numbered by element in the order of the structure's list, and are given only where an element's atoms differ by 0.05 e or more.", "A Bader charge is not an oxidation state: in a salt it's usually smaller, and in an alloy it also counts how the atoms share the space.", "Our own script averages the atoms' charges, and gives any maximum of the density on a bond between two like atoms of a non-metal or metalloid to those atoms.", "Electrons between the atoms, as in an electride, count as an atom's unless the density has a maximum there.", "The values leave out spin–orbit coupling."], "structure": {"cell": {"a": 4.346, "c": 10.336}, "sites": [["Sr", "2g", 0, 0.5, 0.2402], ["Cu", "1a", 0, 0, 0], ["Cu", "1b", 0.5, 0.5, 0], ["Cu", "2g", 0, 0.5, 0.6432], ["Ga", "1c", 0.5, 0.5, 0.5], ["Ga", "2g", 0, 0.5, 0.8876], ["Sn", "1d", 0, 0, 0.5]], "relaxed_in": "r²SCAN", "starting_structure": "a calculated one from the Alexandria database"}, "values": {"mean_charges_e": {"Sr": 1.38, "Cu": -0.47, "Ga": -0.22, "Sn": -0.2}, "charges_of_unlike_sites_e": {"Cu1": -0.42, "Cu2": -0.42, "Cu3": -0.53, "Ga1": -0.16, "Ga2": -0.26}, "mean_basin_volumes_Å3": {"Sr": 18.6, "Cu": 18.2, "Ga": 20.1, "Sn": 25.0}}, "ground_state": {"method": "r²SCAN", "program": "our DFT code", "energy_above_hull_meV_per_atom": 80, "magnetic_order": "none"}, "run_times": {"this_property": ["Our DFT code, r²SCAN single point with Bader charges (10 atoms, 432 k-points): 54 s on 4 vCPUs (AMD EPYC)."]}}